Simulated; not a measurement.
{"formula": "Pr2Ir2O7", "space_group": "Fd-3m", "property": "magnetic ground state among collinear orders", "method": {"name": "r²SCAN", "program": "our DFT code", "known_error": "On oxides and halides that come out as metals without a U in our tests, it told rightly whether a magnet has a net moment or is an antiferromagnet in 25 of 44, and gave moments to 32 of 38 that have no magnetic order. Its competing phases and elements may have used one too. Put on one zero, their energies agreed within 0.13 meV per atom in nine of ten, but about one magnetic run in fifty ended in another state."}, "notes": ["The moments are spins alone, and a site's is that within a sphere whose radius is about 0.4 of its atom's shortest bond. That holds only a third to three quarters of a 4d or 5d ion's spin.", "A label such as O2 counts that element's sites, in the structure's order.", "Pr is calculated as trivalent, with its 4f electrons held in the core, so their moment and levels are left out. Its PAW file is pslibrary's, regenerated with an added f projector that was set by agreement with VASP.", "Without a U, r²SCAN can turn an insulating oxide or halide with moments into a metal.", "The runs with spin–orbit coupling and without it were VASP's, in r²SCAN, since our DFT code can't add it with our PAW files that hold 4f electrons in the core.", "r²SCAN can give a metal moments that are too large, or that the real one lacks, and can choose the wrong order."], "caution": "Some of these results are doubtful; see the notes after them.", "structure": {"origin_choice": 2, "cell": {"a": 10.446}, "sites": [["Pr", "16c", 0, 0, 0], ["Ir", "16d", 0.5, 0.5, 0.5], ["O", "8a", 0.125, 0.125, 0.125], ["O", "48f", 0.4201, 0.125, 0.125]], "relaxed_in": "r²SCAN", "starting_structure": "a calculated one from the Materials Project"}, "values": {"magnetic_order_without_4f_moments": "antiferromagnetic", "kind_of_order_is_decided_in_this_method": false, "net_moment_without_4f_moments_μB_per_formula_unit": 0.0, "site_moments_without_4f_moments_μB": {"Ir": [0.36, -0.36], "O2": [0.08, -0.08, 0.0]}, "list_of_orders": [{"order": "parallel spins (0.5 μB on Ir)", "energy_meV_per_magnetic_atom": 0}, {"order": "the ground state's order (spins opposed in 1/3 of the Ir–Ir pairs at 3.70 Å and 2/3 at 6.40 Å)", "energy_meV_per_magnetic_atom": 0.0}, {"order": "spins opposed in 2/3 of the Ir–Ir pairs at 3.70 Å and 1/3 at 6.40 Å", "energy_meV_per_magnetic_atom": 6.9}, {"order": "spins opposed in 2/3 of the Ir–Ir pairs at 3.70 Å and 2/3 at 6.40 Å (0.2 μB on Ir)", "energy_meV_per_magnetic_atom": 12.4}]}, "measured": ["Measurements find no magnetic order, down to 0.03 K (quoted by Baker et al., arXiv:1302.6905, 2013). The calculation holds the 4f electrons of Pr in the core, and so leaves out their moments."], "ground_state": {"method": "r²SCAN", "program": "our DFT code", "energy_above_hull_meV_per_atom": 13}, "notes_on_the_results": {"notes": ["By their coarse meshes of k-points, the list's energies can be several meV off.", "The magnetic order is undecided, since the lowest states are too close to rank with confidence. One of them has a net moment of 2.0 μB per formula unit, and the values are for another. Spins are opposed in 1/3 of the Ir–Ir pairs at 3.69 Å. The spins form (100) layers 2.6 Å apart, two up and two down.", "This is the lowest state found from six collinear starts. The list's distances and energies, per Ir, are from rougher runs with fewer k-points, on the structure relaxed from parallel spins. With the two compared states relaxed and with the full k-points, this state lies 1.2 meV per Ir below parallel spins. The list leaves out the state without moments, which lies at +16.9.", "Its bands and formation energy have no values with spin–orbit coupling, since the run with it ended with other moments than the run without, which may or may not be the coupling's doing.", "The sizes of their spin moments in μB with the coupling, and in brackets without it, are: Ir 0.13 (0.37).", "The ground state leaves out spin–orbit coupling, which is strong on Ir, and can change or remove the moments, and with them the order and any gap."]}}